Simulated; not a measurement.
{"step": "Al(CH3)2Cl* + ZrF4* → Al(CH3)2ClF* + ZrF3*", "face": "D0₂₃-ZrAl₃(110)", "about": "Part of a network of reactions for the thermal atomic layer deposition of ZrAl3 on itself. The slab was cut from the crystal at rev-vdW-DF2's lattice (a = 4.007, c = 17.296 Å), and is 8.6 Å thick, with its lowest 57% of atoms held and Al outermost. In rev-vdW-DF2 it had the lowest surface energy of 26 endings of 5 low-index faces that aren't polar, each in its smallest cell, at chemical potentials midway between those of the film's equilibria with its two neighbouring solids. In rev-vdW-DF2's tests of this slab with Cl, CO and an adatom, a finer k-mesh than the energies' moved an energy of adsorption by up to 0.03 eV (1.9%), a wider cell (where the site was the same) by 0.01 eV (0.7%), and more held layers by 0.05 eV (3.6%), where the percentages are of those energies' mean size. The film is taken to be this form of the crystal, though it may grow in another, or be amorphous.", "method": "Plane-wave PAW DFT in our DFT code. rev-vdW-DF2 made the structures and vibrations, from starts that learned potentials proposed, and r²SCAN+rVV10, optB88-vdW and RPBE are single points on those structures. optB88-vdW is close kin to rev-vdW-DF2, so their agreement shows little, and RPBE has no dispersion, so it binds large fragments too weakly. A star marks what is adsorbed. Each fragment is alone in its cell on a clean face, where a film that grows is crowded and rough. Energies are electronic, with no zero-point energy unless they say so. The slab is Al66Zr18, with its lowest 48 atoms held, in a cell of 1.47 nm² by 27.5 Å, with a dipole correction. Its k-mesh is 2×2 shifted for structures and 3×3 shifted for energies, which are extrapolated from a Gaussian smearing of 0.2 eV. Each energy had a search for lower electronic states. rev-vdW-DF2's also tested for a magnet, and the other methods have spin only where it found one. Wavenumbers are with the slab held still, so by the reduced mass the stretch of a bond to one of its atoms is too low, by up to about half where that atom is much the lighter. Reactants and products are each at their lowest found, and apart, from runs that aren't among those timed here. For a metal complex that any cycle doses, a whole silane, H2, O2, O3 and N2O, that is only among the forms in which it lands from the gas. Atoms count as bonded within 1.22 times the sum of their covalent radii plus 0.1 Å, and hollows of different stacking aren't told apart.", "search": "The learned potential PET-MAD began 36 scans and 80 guesses with the bonds half made, and refined the lowest, which it also tried at 24 other places. Another learned potential climbed from 32 copies of the lowest tops. DFT tried 3 of the lowest paths, and a lower one may exist. Moves between sites and conformers are taken to be faster than the step. One calculator jumped between all these structures, which is the likely cause of any warning on its trajectory's energy.", "known_errors": ["Against 15 barriers of small molecules on Ru, Rh, Ir and NiAl, derived from measurements (three are those of functionals that match molecular beams, one of them RPBE), the mean absolute error was 0.41 eV (46% of the mean size) in rev-vdW-DF2, 0.50 (55%) in r²SCAN+rVV10, 0.35 (39%) in optB88-vdW and 0.16 (18%) in RPBE. On average rev-vdW-DF2 put the 7 from the gas 0.56 eV (77%) too low, the 5 splittings on the surface 0.29 eV (31%) too low and the 3 recombinations 0.28 eV (22%) too high. In rev-vdW-DF2, 29 differences between them of over 0.2 eV (0.87 on average) were 58% off, and 86% had the right sign. So rev-vdW-DF2 missed our pass mark (0.2 eV and 25%, with differences under 50% off and 85% right in sign). RPBE met it. Trends between faces are barely tested. No measured case had a halogen, a precursor or a large ligand, or was on Mo or a silicide.", "In all 26 whole reactions that were checked against tabulated enthalpies (of metal halides, carbonyls and RuO₄), all four methods put the way from the gaseous precursor to the film too far uphill, by a mean 1.6 to 1.9 eV a molecule (47% to 57% of the mean size). Their spread doesn't show this error, and how it's shared among the steps is unknown.", "A random 162 steps were searched again on PET-MAD alone, about three times as hard and from another seed. In rev-vdW-DF2 its top was over 0.1 eV lower (about 14% of a typical barrier) in 24, and that much higher in 11. Only 10 of the lower ones were converged saddles that lead to the products, and those were at most 0.5 eV lower.", "As a test of the program alone, VASP made r²SCAN+rVV10 single points on the same structures for 1099 steps of smaller fragments without spin. Its barriers differed from our DFT code's by a mean 0.004 eV (0.6% of their mean size), and by at most 0.03."], "outcome": "On the lowest proposed path DFT couldn't converge this step's saddle, so the barrier is only an estimate, which may be too high or too low. The top is no stationary point: DFT relaxed it with its reacting coordinates held where PET-MAD's path was highest, and with springs on any other bond within the adsorbate that was about to part. ", "reaction_energy_eV": {"rev-vdW-DF2": 0.63, "r²SCAN+rVV10": 0.7, "optB88-vdW": 0.48, "RPBE": 0.18, "range": "0.52 eV, 105% of their mean size (0.22 eV without RPBE)", "signs": "agree"}, "in_rev-vdW-DF2": {"apart": {"Al(CH3)2Cl*": "Al to 3 Al and 1 Zr; C to 1 Al; Cl to 1 Al", "ZrF4*": "Zr to 4 Al and 1 Zr; F to 1 Al (×4)", "Al(CH3)2ClF*": "Cl to 1 Al; F to 1 Al", "ZrF3*": "Zr to 5 Al; F to 1 Al (×2)"}, "at_the_top": {"bonds_to_the_slab_Å": {"Al1–Al(s)": [2.79, 2.84, 3.13], "Al1–Zr(s)": [2.96], "C2–Al(s)": [2.12], "Cl10–Al(s)": [2.27], "Zr11–Al(s)": [3.0, 3.2, 3.37, 3.44], "Zr11–Zr(s)": [3.16], "F13–Al(s)": [1.84], "F15–Al(s)": [1.9]}, "own_bonds_Å": {"Al1–C2": 2.42, "Al1–C6": 1.98, "Al1–Cl10": 2.71, "Zr11–F12": 1.91, "Al1–F13": 1.95, "Zr11–F14": 1.92, "Zr11–F15": 2.07}, "bader_charge_e": -2.02, "bader_charges_e": {"Al1": 1.48, "C2": -0.8, "C6": -0.69, "Cl10": -0.85, "Zr11": 2.0, "F12": -0.67, "F13": -0.96, "F14": -0.69, "F15": -0.85}, "work_function_eV": {"clean": 4.21, "with_it": 4.58}, "d_band_centre_of_the_bonded_atoms_when_clean_eV": 1.24, "largest_move_of_a_slab_atom_Å": 0.26, "wavenumbers_cm-1": "61i 31 50 58 70 89 91 98 107 121 125 142 155 168 173 184 192 212 218 256 257 317 333 388 410 432 584 600 605 619 626 645 703 1180 1251 1357 1388 1396 1426 2838 2913 2940 2983 3004 3004"}}, "notes": ["Past the top further bonds part, to give Zr(CH3)F3* + Al(CH3)ClF*, so the path doesn't end at the equation's products, and any backward rate follows only from detailed balance."], "run_times": ["a search for a fragment's poses with the learned potential PET-MAD (94 atoms): 1,311 s on 16 vCPUs (Intel Xeon).", "a search for a step's saddles with the learned potential PET-MAD (99 atoms): 4,572 s on 16 vCPUs (AMD EPYC).", "rev-vdW-DF2 search for a saddle and its ends in our DFT code, with the learned potential PET-MAD choosing the steps (99 atoms): 2,969 s on 16 vCPUs (AMD EPYC).", "rev-vdW-DF2 relaxation of a slab in our DFT code (84 atoms): 34 s on 16 vCPUs (Intel Xeon).", "rev-vdW-DF2 single point on a slab in our DFT code, with a search for lower electronic states, 3 runs (84 to 99 atoms): 20 to 568 s each on 16 vCPUs (AMD EPYC, Intel Xeon).", "r²SCAN+rVV10 single point on a slab in our DFT code, with a search for lower electronic states, 2 runs (84 to 99 atoms): 112 to 157 s each on 16 vCPUs (AMD EPYC).", "optB88-vdW single point on a slab in our DFT code, with a search for lower electronic states, 2 runs (84 to 99 atoms): 58 to 71 s each on 16 vCPUs (AMD EPYC).", "RPBE single point on a slab in our DFT code, with a search for lower electronic states, 2 runs (84 to 99 atoms): 30 to 85 s each on 16 vCPUs (AMD EPYC, Intel Xeon).", "searches for saddles and their ends with a learned potential, and not DFT (99 atoms): 28 s on one shared H100.", "rev-vdW-DF2 force constants of an adsorbate by finite differences in our DFT code, 3 runs (99 atoms): 440 to 1,048 s each on 16 vCPUs (AMD EPYC, Intel Xeon)."]}